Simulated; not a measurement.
{"formula": "BaBiAuTe3", "space_group": "P2_1/m", "property": "effective masses", "method": {"name": "r²SCAN+rVV10 without spin–orbit coupling or phonons, as the bare bands' conductivity masses, averaged over each edge's carriers at 300 K", "program": "The DFT code and BoltzTraP2 26.3.1", "known_error": "In our tests on two lead chalcogenides, of whose gaps spin–orbit coupling takes much, masses without it were about four times the measured ones or more."}, "notes": ["A carrier's mass is the harmonic mean over directions.", "The distance to the next band is the least at one k-point, among the states within 0.1 eV of the edge.", "Coordinates of k are in the reciprocal axes of the conventional cell.", "The remaining notes are on the crystal's structure and ground state.", "Without spin–orbit coupling, the gap in r²SCAN+rVV10 of a compound of Pb, Bi or Po can be far wider than the real one, as it is in PbTe and Bi₂Te₃.", "With spin–orbit coupling a gap in r²SCAN+rVV10 is usually too narrow, so it needn't be nearer the real one than the gap without."], "caution": "Some of these results are doubtful; see the notes after them.", "values": {"electron_mass_mₑ": 0.3, "electron_masses_by_direction_mₑ": {"along b": 0.13, "at 3° from the normal to the bc plane": 0.48, "at 3° from c": 2.9}, "electron_density_of_states_mass_mₑ": 0.58, "effective_density_of_conduction_states_at_300_K_per_cm3": 1.1e+19, "conduction_bottom_at": "zone-boundary point k = (0.5, 0, 0)", "distance_to_the_next_conduction_band_eV": 0.26, "hole_mass_mₑ": 0.8, "hole_masses_by_direction_mₑ": {"along b": 0.28, "at 2° from a": 5.4, "at 2° from the normal to the ab plane": 26}, "hole_density_of_states_mass_mₑ": 2.6, "effective_density_of_valence_states_at_300_K_per_cm3": 1e+20, "valence_top_at": "zone-boundary point k = (0, 0, 0.5)", "distance_to_the_next_valence_band_eV": 0.51}, "structure": {"cell": {"a": 9.251, "b": 4.527, "c": 9.93, "beta": 102.3}, "sites": [["Ba", "2e", 0.1745, 0.25, 0.2578], ["Bi", "2e", 0.665, 0.25, 0.1468], ["Au", "2e", 0.0687, 0.25, 0.5772], ["Te", "2e", 0.1093, 0.25, 0.8765], ["Te", "2e", 0.5643, 0.25, 0.8288], ["Te", "2e", 0.7533, 0.25, 0.4698]], "relaxed_in": "r²SCAN+rVV10", "starting_structure": "a calculated one from the Alexandria database"}, "ground_state": {"method": "r²SCAN+rVV10", "program": "dft", "energy_above_hull_meV_per_atom": 49, "magnetic_order": "none"}, "notes_on_the_results": {"notes": ["Spin–orbit coupling, which is left out, takes much of HSE06's gap, so the real masses may be far from these, and even several times lighter.", "Spin–orbit coupling may invert these bands, which would make these masses false."]}, "run_times": {"this_property": ["r²SCAN+rVV10 single point with band energies, 6 runs (12 atoms, 60 k-points): from 14 s (bands at 46 k-points) to 43 s (bands at 260 k-points) on 16 vCPUs, summing to 3.1 min.", "r²SCAN+rVV10 single point with band energies (12 atoms, 60 k-points, bands at 1 k-point): 28 s on 4 vCPUs (AMD EPYC).", "BoltzTraP2, band interpolation and Boltzmann transport (12 atoms, 4 bands, 666 irreducible k-points): 21 s on 4 vCPUs (AMD EPYC).", "Together these used 52 vCPU-minutes."]}}